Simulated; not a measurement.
{"formula": "TaIrS4", "space_group": "Pmn2_1", "property": "relaxed structure and formation energy", "method": {"name": "r²SCAN+rVV10", "program": "dft", "known_error": "On layered crystals in our tests, it missed measured formation enthalpies by 0.08 eV per atom and volumes by 1.9% on average. Its competing phases and elements may have used one too. Put on one zero, their energies agreed within 0.13 meV per atom in nine of ten, but about one magnetic run in fifty ended in another state."}, "notes": ["A learned potential took the relaxation's first steps, and DFT finished it. No distortion of lower symmetry was looked for, except any that an order of spins or orbitals brings, so the crystal may be unstable against one.", "The values with spin–orbit coupling rest on a further run, with no atom moved. All the others leave it out.", "The hull is built from a list of measured and predicted phases of these elements, in the same method. Most of those were relaxed by a learned potential and then loosely by DFT, which in a few left the potential's cell as it was.", "In our tests the cohesive energies of 22 transition metals missed by 0.4 eV per atom on average, and a compound carries its elements' errors in proportion.", "A label such as Ir1 counts that element's sites, in the structure's order.", "The formation energy is relative to fcc Ir, bcc Ta and orthorhombic S₈.", "Our list of phases has no other structure of this formula, so none was compared."], "caution": "Some of these results are doubtful; see the notes after them.", "values": {"formation_energy_eV_per_atom": -0.925, "energy_above_hull_meV_per_atom": 0, "cohesive_energy_eV_per_atom": 5.63, "band_gap_eV": 0.51, "gap_is_direct": false, "least_direct_gap_eV": 0.55, "density_g_per_cm3": 7.17, "volume_Å3_per_atom": 19.34, "magnetic_order": "none", "formation_energy_with_spin_orbit_eV_per_atom": -0.922, "band_gap_with_spin_orbit_eV": 0.51, "least_direct_gap_with_spin_orbit_eV": 0.55, "dimensions_of_bonding": 2, "is_polar": true, "nearest_neighbours_Å": {"Ta–S": 2.33, "Ir–S": 2.37}, "neighbours": {"Ir1 and Ir2": "6 S at 2.37 to 2.41 Å and 2 Ta at 2.92 Å [IrS₆ octahedron, angles 83 to 104°]", "Ta1 and Ta2": "6 S at 2.33 to 2.60 Å and 2 Ir at 2.92 Å [TaS₆ octahedron, uneven bonds, angles 81 to 106°]", "S1 and S7": "3 Ir at 2.37 to 2.39 Å", "S2 and S4": "1 Ir at 2.39 to 2.40 Å and 2 Ta at 2.44 Å", "S3 and S5": "3 Ta at 2.49 to 2.60 Å", "S6 and S8": "1 Ta at 2.33 to 2.34 Å and 2 Ir at 2.41 Å"}, "shortest_distances_of_other_pairs_Å": {"Ir–Ir": 3.47, "Ta–Ta": 3.47}, "lowest_mixture_of_other_formulas": [{"formula": "IrS2", "space_group": "Pnma", "share_of_atoms": 0.5, "formation_energy_eV_per_atom": -0.531, "structure_is_from": "the Materials Project"}, {"formula": "TaS2", "space_group": "P6_3/mmc", "share_of_atoms": 0.5, "formation_energy_eV_per_atom": -1.209, "structure_is_from": "the Materials Project"}], "energy_above_that_mixture_meV_per_atom": -55}, "structure": {"cell": {"a": 3.469, "b": 11.284, "c": 11.86}, "sites": [["Ir", "2a", 0, 0.035, 0], ["Ir", "2a", 0, 0.241, 0.4965], ["Ta", "2a", 0, 0.551, 1.0031], ["Ta", "2a", 0, 0.7567, 0.4957], ["S", "2a", 0, 0.0581, 0.3953], ["S", "2a", 0, 0.1886, 0.8607], ["S", "2a", 0, 0.3493, 0.1088], ["S", "2a", 0, 0.393, 0.6378], ["S", "2a", 0, 0.5549, 0.3911], ["S", "2a", 0, 0.7, 0.8667], ["S", "2a", 0, 0.8523, 0.1006], ["S", "2a", 0, 0.9076, 0.6304]], "relaxed_in": "r²SCAN+rVV10", "before_relaxation": {"source": "a guess, made by putting other elements into another crystal's structure, and relaxing or resizing it with learned potentials", "space_group": "Pmn2_1", "cell": {"a": 3.503, "b": 11.465, "c": 12.593}, "sites": [["Ir", "2a", 0, 0.0332, 0], ["Ir", "2a", 0, 0.2487, 0.4863], ["Ta", "2a", 0, 0.5449, 0.9923], ["Ta", "2a", 0, 0.7601, 0.4966], ["S", "2a", 0, 0.06, 0.3992], ["S", "2a", 0, 0.1856, 0.8721], ["S", "2a", 0, 0.3481, 0.0987], ["S", "2a", 0, 0.3999, 0.6163], ["S", "2a", 0, 0.5633, 0.3903], ["S", "2a", 0, 0.6926, 0.8651], ["S", "2a", 0, 0.8447, 0.0869], ["S", "2a", 0, 0.9097, 0.6219]]}}, "notes_on_the_results": {"notes": ["With a gap as narrow as this crystal's, r²SCAN+rVV10 can put the wrong valley lowest, as it does in Ge.", "Through its 6 S, each Ir shares edges with 4 Ir and 2 Ta. Through its 6 S, each Ta shares edges with 2 Ir and 4 Ta.", "The strongest bonds, judged by their lengths, form layers, and the shortest contact between those is S–S at 3.51 Å.", "No moments survive from a start with parallel spins.", "The band gap is indirect, from a point near k = (0.03, 0.5, 0.33) to Γ. The least direct gap lies at the zone-boundary point k = (0, 0.5, 0). Here k is in the reciprocal axes of the conventional cell.", "At its size, the gap in r²SCAN+rVV10 is typically 20 to 40% too narrow, by our tests, and can be under half the real one."]}, "run_times": {"relaxation_and_ground_state": ["The learned potential PET-MAD, first guess at the structure, which DFT may not use (24 atoms): 12 s on 4 vCPUs (Intel Xeon).", "r²SCAN+rVV10 single point, 2 runs (24 atoms): 16 s (24 k-points, spin-polarised) and 18 s (96 k-points) on 16 vCPUs (AMD EPYC).", "r²SCAN+rVV10 single point (24 atoms, 32 k-points): 24 s on 4 vCPUs (AMD EPYC).", "r²SCAN+rVV10 relaxation, 2 runs (24 atoms): 21 s (96 k-points, 2 steps) and 36 s (40 k-points, 8 steps) on 16 vCPUs (AMD EPYC).", "r²SCAN+rVV10 single point with band energies, 2 runs (24 atoms, 48 k-points): 16 s (bands at 15 k-points) and 40 s (bands at 88 k-points) on 16 vCPUs (AMD EPYC).", "r²SCAN+rVV10+SOC single point with band energies (24 atoms, 32 k-points, bands at 14 k-points): 37 s on 16 vCPUs (AMD EPYC).", "Together these used 51 vCPU-minutes."]}}